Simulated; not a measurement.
{"formula": "Ba4NiRh2Zn", "space_group": "P-6m2", "property": "relaxed structure and formation energy", "method": {"name": "r²SCAN+rVV10", "program": "dft", "known_error": "On layered crystals in our tests, it missed measured formation enthalpies by 0.08 eV per atom and volumes by 1.9% on average. Its competing phases and elements may have used any of our builds. Put on one zero, their energies agreed within 0.13 meV per atom in nine of ten, but about one magnetic run in fifty ended in another state."}, "notes": ["A learned potential took the relaxation's first steps, and DFT finished it. No distortion of lower symmetry was looked for, except any that an order of spins or orbitals brings, so the crystal may be unstable against one.", "The hull is built from a list of measured and predicted phases of these elements, in the same method. Most of those were relaxed by a learned potential and then loosely by DFT, which in a few left the potential's cell as it was.", "In our tests the cohesive energies of 22 transition metals missed by 0.4 eV per atom on average, and a compound carries its elements' errors in proportion.", "The states at the Fermi level are averaged over about 0.1 eV.", "A label such as Ba1 counts that element's sites, in the structure's order.", "The formation energy is relative to bcc Ba, ferromagnetic fcc Ni, fcc Rh and hcp Zn.", "Our list of phases has no other structure of this formula, so none was compared."], "caution": "Some of these results are doubtful; see the notes after them.", "structure": {"cell": {"a": 4.343, "c": 16.906}, "sites": [["Ba", "2g", 0, 0, 0.3736], ["Ba", "2h", "1/3", "2/3", 0.1189], ["Ni", "1a", 0, 0, 0], ["Rh", "1e", "2/3", "1/3", 0], ["Rh", "1f", "2/3", "1/3", 0.5], ["Zn", "1d", "1/3", "2/3", 0.5]], "relaxed_in": "r²SCAN+rVV10", "before_relaxation": {"source": "a calculated one from the Open Quantum Materials Database", "space_group": "P-6m2", "cell": {"a": 4.413, "c": 17.06}, "sites": [["Ba", "2g", 0, 0, 0.3736], ["Ba", "2h", "1/3", "2/3", 0.1198], ["Ni", "1a", 0, 0, 0], ["Rh", "1e", "2/3", "1/3", 0], ["Rh", "1f", "2/3", "1/3", 0.5], ["Zn", "1d", "1/3", "2/3", 0.5]]}}, "values": {"formation_energy_eV_per_atom": -0.225, "energy_above_hull_meV_per_atom": 12, "cohesive_energy_eV_per_atom": 3.62, "band_gap_eV": 0.0, "states_at_fermi_level_per_eV_per_atom": 0.35, "unenhanced_sommerfeld_coefficient_mJ_per_K2_per_mol_of_atoms": 0.84, "density_g_per_cm3": 5.29, "volume_Å3_per_atom": 34.51, "magnetic_order": "antiferromagnetic", "kind_of_order_is_decided_in_this_method": true, "net_moment_μB_per_formula_unit": 0.0, "dimensions_of_bonding": 2, "is_polar": false, "nearest_neighbours_Å": {"Ni–Rh": 2.51, "Rh–Zn": 2.51, "Ba–Rh": 3.21}, "neighbours": {"Ba1": "3 Rh at 3.29 Å and 3 Zn at 3.29 Å", "Ba2": "3 Rh at 3.21 Å and 3 Ni at 3.21 Å", "Ni": "3 Rh at 2.51 Å and 6 Ba at 3.21 Å", "Rh1": "3 Ni at 2.51 Å and 6 Ba at 3.21 Å", "Rh2": "3 Zn at 2.51 Å and 6 Ba at 3.29 Å", "Zn": "3 Rh at 2.51 Å and 6 Ba at 3.29 Å"}, "lowest_mixture_of_other_formulas": [{"formula": "Ba3Rh", "space_group": "C2/m", "share_of_atoms": 0.5, "formation_energy_eV_per_atom": -0.191, "structure_is_by_analogy": true}, {"formula": "Ba3Rh4Zn4", "space_group": "I-43m", "share_of_atoms": 0.275, "formation_energy_eV_per_atom": -0.399, "structure_is_from": "OQMD"}, {"formula": "Ni", "share_of_atoms": 0.125}, {"formula": "Ba2RhZn", "space_group": "P6_3/mmc", "share_of_atoms": 0.1, "formation_energy_eV_per_atom": -0.321, "structure_is_from": "OQMD"}], "energy_above_that_mixture_meV_per_atom": 12}, "notes_on_the_results": {"notes": ["The strongest bonds, judged by their lengths, form layers, and the shortest contact between those is Ba–Ba at 4.98 Å.", "DFT often gives a metal weak moments that the real one lacks, so this one's may not be real."]}, "run_times": {"relaxation_and_ground_state": ["The learned potential PET-OMat, first guess at the structure, which DFT may not use (8 atoms): 15 s on 4 vCPUs (AMD EPYC).", "r²SCAN+rVV10 single point, 7 runs (8 atoms): from 13 s (192 k-points, light settings) to 41 s (256 k-points, spin-polarised, light settings) on 4 vCPUs (AMD EPYC), summing to 3.5 min.", "r²SCAN+rVV10 single point, 3 runs (16 atoms, spin-polarised, light settings): from 28 s to 1.8 min (both of those: 128 k-points) on 16 vCPUs (AMD EPYC), summing to 3.8 min.", "r²SCAN+rVV10 relaxation, 4 runs (spin-polarised): from 32 s (8 atoms, 243 k-points, 5 steps) to 77 s (16 atoms, 162 k-points, 5 steps) on 16 vCPUs (AMD EPYC), summing to 4.0 min.", "r²SCAN+rVV10 single point with band energies (16 atoms, 288 k-points, bands at 60 k-points, spin-polarised): 2.0 min on 16 vCPUs (AMD EPYC).", "Together these used 2.8 vCPU-hours."]}}